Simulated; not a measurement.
{"formula": "YMoC2", "space_group": "Pnma", "property": "relaxed structure and formation energy", "method": {"name": "r²SCAN", "program": "dft", "known_error": "On alloys and other crystals with few anions or none in our tests, it missed measured formation enthalpies by 0.05 eV per atom and volumes by 1.5% on average. Its competing phases and elements may have used any of our builds. Put on one zero, their energies agreed within 0.13 meV per atom in nine of ten, but about one magnetic run in fifty ended in another state."}, "notes": ["A learned potential took the relaxation's first steps, and DFT finished it. No distortion of lower symmetry was looked for, except any that an order of spins or orbitals brings, so the crystal may be unstable against one.", "The hull is built from a list of measured and predicted phases of these elements, in the same method. Most of those were relaxed by a learned potential and then loosely by DFT, which in a few left the potential's cell as it was.", "In our tests the cohesive energies of 22 transition metals missed by 0.4 eV per atom on average, and a compound carries its elements' errors in proportion.", "The states at the Fermi level are averaged over about 0.1 eV.", "A label such as C1 counts that element's sites, in the structure's order.", "The formation energy is relative to hcp Y (ferromagnetic in r²SCAN, unlike the real metal; the moments lower that metal by about 40 meV per Y atom), bcc Mo and graphite.", "Our list of phases has no other structure of this formula, so none was compared."], "values": {"formation_energy_eV_per_atom": -0.361, "energy_above_hull_meV_per_atom": 29, "cohesive_energy_eV_per_atom": 6.61, "band_gap_eV": 0.0, "states_at_fermi_level_per_eV_per_atom": 0.33, "unenhanced_sommerfeld_coefficient_mJ_per_K2_per_mol_of_atoms": 0.78, "density_g_per_cm3": 6.66, "volume_Å3_per_atom": 13.02, "magnetic_order": "none", "dimensions_of_bonding": 3, "is_polar": false, "nearest_neighbours_Å": {"Mo–C": 2.03, "Y–C": 2.46}, "neighbours": {"Y": "7 C at 2.46 to 2.62 Å, 7 Mo at 3.20 to 3.39 Å and 4 Y (2 at 3.39 and 2 at 3.56 Å)", "Mo": "5 C at 2.03 to 2.29 Å, 4 Mo (2 at 3.13 and 2 at 3.39 Å) and 7 Y at 3.20 to 3.39 Å [MoC₅ trigonal bipyramid]", "C1": "2 Mo at 2.03 and 2.12 Å (180° apart) and 4 Y (2 at 2.49 and 2 at 2.55 Å)", "C2": "3 Mo (2 at 2.09 and 1 at 2.29 Å) and 3 Y (1 at 2.46 and 2 at 2.62 Å)"}, "lowest_mixture_of_other_formulas": [{"formula": "Y2Mo2C3", "space_group": "C2/m", "share_of_atoms": 0.875, "formation_energy_eV_per_atom": -0.446, "structure_is_by_analogy": true}, {"formula": "C", "share_of_atoms": 0.125}], "energy_above_that_mixture_meV_per_atom": 29}, "structure": {"cell": {"a": 5.704, "b": 3.394, "c": 10.758}, "sites": [["Y", "4c", 0.0873, 0.25, 0.1378], ["Mo", "4c", 0.4011, 0.25, 0.8897], ["C", "4c", 0.1573, 0.25, 0.7526], ["C", "4c", 0.221, 0.25, 0.4821]], "relaxed_in": "r²SCAN", "before_relaxation": {"source": "a calculated one from the Materials Project", "space_group": "Pnma", "cell": {"a": 5.703, "b": 3.397, "c": 10.753}, "sites": [["Y", "4c", 0.0869, 0.25, 0.1378], ["Mo", "4c", 0.4016, 0.25, 0.8898], ["C", "4c", 0.1576, 0.25, 0.7526], ["C", "4c", 0.2211, 0.25, 0.482]]}}, "notes_on_the_results": {"notes": ["Through its 7 C, Y shares faces with 2 Y, edges with 4 Y and 7 Mo, and corners with 4 Y and 3 Mo. Through its 5 C, Mo shares edges with 7 Y and 2 Mo, and corners with 3 Y and 4 Mo (Mo–C–Mo 109 to 180°).", "The relaxed crystal is itself among the listed phases, one from the Materials Project, and the Materials Project or the COD lists a sample in its space group.", "No lower state came from starting with parallel or opposed spins."]}, "run_times": {"relaxation_and_ground_state": ["r²SCAN single point, 3 runs (16 atoms): from 10 s (144 k-points, light settings) to 16 s (60 k-points, spin-polarised) on 4 vCPUs (AMD EPYC), summing to 38 s.", "r²SCAN single point, 9 runs: from 6 s (16 atoms, 162 k-points, spin-polarised, light settings) to 18 s (32 atoms, 72 k-points, spin-polarised, light settings) on 16 vCPUs (AMD EPYC), summing to 1.7 min.", "r²SCAN relaxation (16 atoms, 210 k-points, 6 steps): 12 s on 16 vCPUs (AMD EPYC).", "r²SCAN single point with band energies (16 atoms, 216 k-points, bands at 208 k-points): 12 s on 16 vCPUs (AMD EPYC).", "Together these used 36 vCPU-minutes."]}}